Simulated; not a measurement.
{"formula": "Sr2YMn3O8", "space_group": "P4/mmm", "property": "altermagnetism and spin splitting", "method": {"name": "r²SCAN+U (U = 1.7 eV on Mn)", "program": "dft", "known_error": "Its classing of a given order agreed with a second analysis for all 137 antiferromagnets in our tests, so it is as sure as the calculated order and structure."}, "notes": ["These values belong to the calculated collinear order, which may well not be the real one, and another order would have others.", "The remaining notes are on the crystal's structure and ground state.", "r²SCAN+U can choose the wrong magnetic order, or give one to a crystal that really has none."], "caution": "The crystal's structure or ground state is in some doubt; see the notes after the results.", "values": {"is_altermagnet": false, "largest_spin_moment_within_a_sphere_μB": 3.55}, "structure": {"cell": {"a": 3.859, "c": 11.488}, "sites": [["Sr", "2g", 0, 0, 0.3439], ["Y", "1a", 0, 0, 0], ["Mn", "1d", 0.5, 0.5, 0.5], ["Mn", "2h", 0.5, 0.5, 0.158], ["O", "2e", 0, 0.5, 0.5], ["O", "2h", 0.5, 0.5, 0.3298], ["O", "4i", 0, 0.5, 0.1223]], "relaxed_in": "r²SCAN+U (U = 1.7 eV on Mn)", "starting_structure": "a guess, made by putting other elements into a known structure and scaling its cell"}, "ground_state": {"method": "r²SCAN+U", "program": "dft", "energy_above_hull_meV_per_atom": 16, "magnetic_order": "antiferromagnetic", "kind_of_order_is_decided_in_this_method": false}, "notes_on_the_results": {"notes": ["In the calculated order, spins are opposed in all of the Mn2–Mn2 pairs at 3.63 Å and in none of the Mn1–Mn1 pairs at 3.86 Å. An element's sites are numbered as they come in the structure. The real crystal's pattern can be another.", "It isn't an altermagnet, since a translation takes one spin's atoms to the other's, which makes the two spins' bands the same at every k-point. None of the orders that were searched is one.", "The remaining notes are on the crystal's structure and ground state.", "The Mn ions lie on a symmetry axis and, by a rough count from the net moment, may have their d level partly filled, and no run started from a Jahn–Teller distortion that alternates from ion to ion. So r²SCAN+U could have missed a gap that needs such a distortion, or an order of the orbitals or charges.", "The crystal comes out as a metal with its U, which suits insulators: a U favours moments, and an order of charges or orbitals that would open a gap can be missed."]}}